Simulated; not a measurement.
{"formula": "LaPd4CuIn2", "space_group": "R-3m", "property": "relaxed structure and formation energy", "method": {"name": "r²SCAN", "program": "dft", "known_error": "On alloys and other crystals with few anions or none in our tests, it missed measured formation enthalpies by 0.05 eV per atom and volumes by 1.5% on average. Its competing phases and elements may have used any of our builds. Put on one zero, their energies agreed within 0.13 meV per atom in nine of ten, but about one magnetic run in fifty ended in another state."}, "notes": ["A learned potential took the relaxation's first steps, and DFT finished it. No distortion of lower symmetry was looked for, except any that an order of spins or orbitals brings, so the crystal may be unstable against one.", "The hull is built from a list of measured and predicted phases of these elements, in the same method. Most of those were relaxed by a learned potential and then loosely by DFT, which in a few left the potential's cell as it was.", "In our tests the cohesive energies of 22 transition metals missed by 0.4 eV per atom on average, and a compound carries its elements' errors in proportion.", "The states at the Fermi level are averaged over about 0.1 eV.", "A label such as Pd1 counts that element's sites, in the structure's order.", "The formation energy is relative to double hcp La, fcc Pd (ferromagnetic in r²SCAN, unlike the real metal; the moments lower that metal by about 10 meV per Pd atom), fcc Cu and tetragonal In.", "Our list of phases has no other structure of this formula, so none was compared."], "values": {"formation_energy_eV_per_atom": -0.589, "energy_above_hull_meV_per_atom": 74, "cohesive_energy_eV_per_atom": 4.22, "band_gap_eV": 0.0, "states_at_fermi_level_per_eV_per_atom": 0.46, "unenhanced_sommerfeld_coefficient_mJ_per_K2_per_mol_of_atoms": 1.1, "density_g_per_cm3": 9.38, "volume_Å3_per_atom": 18.98, "magnetic_order": "none", "dimensions_of_bonding": 3, "is_polar": false, "nearest_neighbours_Å": {"Pd–Cu": 2.57, "Pd–In": 2.68, "La–Pd": 3.16}, "neighbours": {"La": "8 Pd (6 at 3.16 and 2 at 3.49 Å) and 6 In at 3.64 Å", "Pd1": "3 Cu at 2.73 Å, 4 In (1 at 2.73 and 3 at 2.74 Å), 6 Pd (3 at 3.07 and 3 at 3.15 Å) and 1 La at 3.49 Å", "Pd2": "1 Cu at 2.57 Å, 3 In at 2.68 Å, 3 Pd at 3.07 Å and 3 La at 3.16 Å", "Cu": "8 Pd (2 at 2.57 and 6 at 2.73 Å) [cube]", "In": "7 Pd (3 at 2.68, 1 at 2.73 and 3 at 2.74 Å), 3 Cu at 3.16 Å and 3 La at 3.64 Å"}, "lowest_mixture_of_other_formulas": [{"formula": "LaPd3In2", "space_group": "Pnma", "share_of_atoms": 0.536, "formation_energy_eV_per_atom": -0.795, "structure_is_by_analogy": true}, {"formula": "Pd2CuIn", "space_group": "I4/mmm", "share_of_atoms": 0.25, "formation_energy_eV_per_atom": -0.442, "structure_is_from": "OQMD"}, {"formula": "La4Pd12In", "space_group": "Im-3m", "share_of_atoms": 0.152, "formation_energy_eV_per_atom": -0.834, "structure_is_from": "Alexandria"}, {"formula": "Cu", "share_of_atoms": 0.062}], "energy_above_that_mixture_meV_per_atom": 74}, "structure": {"cell": {"a": 4.464, "c": 26.395}, "sites": [["La", "3a", 0, 0, 0], ["Pd", "6c", 0, 0, 0.1324], ["Pd", "6c", 0, 0, 0.4026], ["Cu", "3b", 0, 0, 0.5], ["In", "6c", 0, 0, 0.2359]], "relaxed_in": "r²SCAN", "before_relaxation": {"source": "a calculated one from the Alexandria database", "space_group": "R-3m", "cell": {"a": 4.56, "c": 25.804}, "sites": [["La", "3a", 0, 0, 0], ["Pd", "6c", 0, 0, 0.1296], ["Pd", "6c", 0, 0, 0.4002], ["Cu", "3b", 0, 0, 0.5], ["In", "6c", 0, 0, 0.2373]]}}, "notes_on_the_results": {"notes": ["No lower state came from starting with parallel spins."]}, "run_times": {"relaxation_and_ground_state": ["The learned potential PET-MAD, first guess at the structure, which DFT may not use (8 atoms): 21 s on 4 vCPUs (AMD EPYC).", "r²SCAN single point, 5 runs (8 atoms): from 9 s (64 k-points, spin-polarised) to 21 s (722 k-points) on 4 vCPUs (AMD EPYC), summing to 76 s.", "r²SCAN relaxation (8 atoms, 338 k-points, 6 steps): 11 s on 16 vCPUs (AMD EPYC).", "r²SCAN single point with band energies (8 atoms, 392 k-points, bands at 156 k-points): 8 s on 16 vCPUs (AMD EPYC).", "Together these used 12 vCPU-minutes."]}}